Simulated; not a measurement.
{"formula": "LiInAs", "space_group": "P-3m1", "property": "electric field gradients and quadrupole couplings", "method": {"name": "r²SCAN", "program": "dft", "known_error": "In our tests on 74 crystals, 83 quadrupole couplings of various elements lay typically 10% from the measured ones, and within 25% four times in five, though small ones can be far off."}, "notes": ["The gradients are for atoms at rest. Vzz is the tensor's principal value of largest size. A coupling is the size of eQVzz/h, for the isotope's tabulated quadrupole moment Q (Stone, IAEA, INDC(NDS)-0833, 2021).", "Spin–orbit coupling is left out, which can move the gradients at and beside In. In our tests it moved some heavy elements' by next to nothing, and Bi's in Bi₂Se₃ by over half."], "caution": "The crystal's structure or ground state is in some doubt; see the notes after the results.", "values": {"sites": {"Li": {"Vzz_1e21_V_per_m2": -0.042, "asymmetry": 0.0, "isotope": "7Li", "quadrupole_coupling_size_MHz": 0.041, "highest_NQR_line_MHz": 0.02}, "In": {"Vzz_1e21_V_per_m2": -11.1, "asymmetry": 0.0, "isotope": "115In", "quadrupole_coupling_size_MHz": 207, "highest_NQR_line_MHz": 34.5}, "As": {"Vzz_1e21_V_per_m2": -6.09, "asymmetry": 0.0, "Vzz_axis": "along c (towards a neighbouring Li)", "isotope": "75As", "quadrupole_coupling_size_MHz": 45.8, "highest_NQR_line_MHz": 22.9}}}, "structure": {"cell": {"a": 4.212, "c": 8.925}, "sites": [["Li", "2d", "1/3", "2/3", 0.0937], ["In", "2c", 0, 0, 0.3434], ["As", "2d", "1/3", "2/3", 0.7945]], "relaxed_in": "r²SCAN", "starting_structure": "a guess, made by putting other elements into another crystal's structure, and relaxing or resizing it with learned potentials"}, "ground_state": {"method": "r²SCAN", "program": "dft", "energy_above_hull_meV_per_atom": 0, "magnetic_order": "none"}, "notes_on_the_results": {"notes": ["By Löwdin's projections, As's p orbital along the axis of Vzz holds 1.50 electrons, and the two across it 1.35 each on average. These counts move charge from anions to cations, so they compare only between sites with like neighbours, and to about 0.03 electron. In our tests an imbalance of under 0.2 electron followed the gradient poorly.", "The remaining notes are on the crystal's structure and ground state.", "In r²SCAN, a gap as narrow as this crystal's is often half the real one, or less."]}, "run_times": {"this_property": ["r²SCAN single point with electric field gradients (6 atoms, 375 k-points): 3 s on 4 vCPUs (AMD EPYC).", "r²SCAN single point (6 atoms, 375 k-points): 11 s on 4 vCPUs (Intel Xeon).", "Together these used 56 vCPU-seconds."]}}